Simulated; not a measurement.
{"formula": "SrCaNF", "space_group": "R3m", "property": "point defect", "of": {"defect": "Sr vacancy"}, "method": {"name": "DD-RSH-CAM supercell at one k-point, with the atoms held where r²SCAN left them after a search in PBEsol, and corrected for its size", "program": "VASP 6.6.1, with our DFT code for the band gap and the permittivities, and pydefect 0.10.1 for the correction"}, "notes": ["Charges from +4 to −2 were calculated, in a supercell of 48 atoms whose images lie 9.6 Å apart. There, at one mean-value k-point, away from Γ, VASP relaxed 36 defect structures with PBEsol, and then, with r²SCAN, the best at each charge that the defect held. A relaxation stops, often at its first step in the second functional, once it is predicted to gain under 4 meV more in the first or 8 meV in the second, and that gain is counted. One that runs out of steps may have up to 50 meV left. The size correction (after Kumagai and Oba) uses a static permittivity of 12 to 22 by axis.", "At a charge of 0 or above, the vacancy's holes can bond the anions around it in many ways. So further starting structures brought those anions together, or moved one towards the empty site. The most promising new structures, if any, were also relaxed in r²SCAN, and count where it finds them clearly lower. A still lower one isn't ruled out.", "Only the nearest neighbours are listed, so longer bonds may be left out.", "In our tests on seven alkali halides, DD-RSH-CAM's gap was within 0.45 eV of the measured one in five, and 0.8 and 1.3 eV too wide in the two fluorides. So this gap may be too wide, and levels may lie nearer one edge or both than is given.", "The remaining notes are on the crystal's structure and ground state.", "The gap in r²SCAN is typically 20 to 30% too narrow, by our tests."], "caution": "Some of these results are doubtful; see the notes after them.", "structure": {"cell": {"a": 3.644, "c": 17.791}, "sites": [["Sr", "3a", 0, 0, 0], ["Ca", "3a", 0, 0, 0.4805], ["N", "3a", 0, 0, 0.7462], ["F", "3a", 0, 0, 0.2378]], "relaxed_in": "r²SCAN", "starting_structure": "a calculated one from the Open Quantum Materials Database"}, "values": {"host_band_gap_eV": 3.71, "stable_charges": null, "transition_levels": [{"charges": "+4/+3", "above_valence_band_eV": 1.38, "below_conduction_band_eV": 2.33}, {"charges": "+3/+1", "above_valence_band_eV": null, "below_conduction_band_eV": null}, {"charges": "+1/-2", "above_valence_band_eV": 1.96, "below_conduction_band_eV": 1.75}]}, "ground_state": {"method": "r²SCAN", "program": "our DFT code", "energy_above_hull_meV_per_atom": 21, "magnetic_order": "none"}, "notes_on_the_results": {"notes": ["VASP then ran DD-RSH-CAM on seven of the defect's structures and on the perfect cell, with the atoms held. Those are the states that were stable in r²SCAN or might become so, and the hybrid hasn't tested any other charge. The valence-band top is the perfect cell's highest level, moved by r²SCAN's step from its k-point to the true top, and the gap of 3.7 eV is DD-RSH-CAM's by our DFT code. DD-RSH-CAM's share of exact exchange falls from 100% at short range to 24% at long range, which is the inverse of the crystal's electronic permittivity, and is half way between at 0.4 Å.", "As the Fermi level rises through the gap, the defect's charge seems to go from +4 to +3, then +1, then −2. (+4/+3) lies 1.38 eV above the valence-band top and 2.33 eV below the conduction-band bottom. (+3/+1) isn't settled: at a charge of +2, a further electron may well be held like the one before it, but this method can't show by how much. Whatever that state's energy, the charges +3 and +1 cross 1.55 eV above the valence-band top and 2.16 eV below the conduction-band bottom. The charge of +1 may not be stable at all, since the state at a charge of +2 may lie lower. (+1/−2) lies 1.96 eV above the valence-band top and 1.75 eV below the conduction-band bottom. It takes more than one electron at once (negative U), and there the charge 0 lies 0.75 eV higher and −1 lies 0.11 eV higher.", "Counting from the valence-band top, the study from r²SCAN's energies, in HSE06's gap of 2.9 eV, has (+4/+3) at 0.85 eV; (+3/+1) unsettled at 0.90 eV; (+1/−1) at 1.15 eV; (−1/−2) at 1.18 eV. That puts (+4/+3) 2.00 eV, (+1/−1) 1.70 eV and (−1/−2) 1.67 eV below HSE06's conduction-band bottom. That study's energy at a charge of −1 isn't plain r²SCAN's, whose self-interaction tends to spread a carrier. The trapped hole's energy is taken from its orbital, as calculated in the same structure without that carrier.", "At a charge of −2, its 3 nearest N (at first 2.54 Å away) move about 0.25 Å outwards, and its 3 nearest F (at first 2.70 Å away) move about 0.25 Å outwards. At a charge of +1, with one unpaired electron and 81% of the atoms' spin on two N, one N atom nearby moves 3.0 Å, into the empty site, and then has 1 N at 1.28 Å. At a charge of +3, with one unpaired electron and 69% of the atoms' spin on three Ca, two Sr and one N, one N atom nearby moves 2.4 Å, into the empty site, and then has 2 N at 1.33 Å. At a charge of +4, one N atom nearby moves 2.2 Å, and then has 2 N at 1.32 Å.", "At a charge of +3, DD-RSH-CAM leaves a force of 1.1 eV/Å, net of any in the perfect cell, on an atom, so that state might gain up to some tenths of an eV by relaxing. With self-interaction taken out, the study in r²SCAN traps a hole 1.18 eV from the valence-band top, at a charge of −1. Methods can differ by half an eV or more on such a carrier, even on one structure."], "on_the_method": {"known_error": "This sort of defect wasn't checked systematically, but donors' levels deeper than 0.1 eV were 0.4 eV from measured ones on average, and anion vacancies' 0.2 eV."}}, "run_times": {"this_property": ["Our DFT code, r²SCAN DFPT permittivity and Born charges with their ground state (4 atoms, 242 k-points, further k-points of its own for the field's response): 25 s on 4 vCPUs (Intel Xeon).", "Our DFT code, RPA@r²SCAN dielectric matrix at one q-point with its ground state (4 atoms, 16 k-points, 612 empty bands, 150 eV screening cutoff): 19 s on 4 vCPUs (Intel Xeon).", "Our DFT code, DD-RSH-CAM single point (4 atoms, 196 k-points): 19 s on 16 vCPUs (Intel Xeon).", "Our DFT code, DD-RSH-CAM's screened stand-in single point with band energies (4 atoms, 196 k-points, bands at 2 k-points): 31 s on 16 vCPUs (Intel Xeon).", "Our DFT code, r²SCAN single point (4 atoms, 196 k-points): 6 s on 4 vCPUs (Intel Xeon).", "Our DFT code, HSE06 single point with band energies (4 atoms, 196 k-points, bands at 2 k-points): 16 s on 16 vCPUs (AMD EPYC).", "Our DFT code, r²SCAN single point with band energies (4 atoms, 256 k-points, bands at 4 k-points): 6 s on 4 vCPUs (Intel Xeon).", "Our DFT code, r²SCAN DFPT Γ-point phonons, permittivity and Born charges with their ground state (4 atoms, 242 k-points, further k-points of its own for the field's response): 27 s on 4 vCPUs (Intel Xeon).", "pydefect, finite-size charge corrections, 52 runs: 1 to 3 s each on 4 vCPUs, summing to 1.9 min.", "Its runs, timed or not, include those on the perfect crystal, and the semilocal search for the defect's structures."]}}